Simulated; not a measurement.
{"material": "amorphous Hf₅₃La₄₇ oxide", "family": "amorphous high-κ oxides", "design": {"base": "Hf", "second": "La", "second_percent": 47, "third": null, "third_percent": 0, "fourth": null, "fourth_percent": 0, "nitrogen": 0}, "nominal_atomic_percent": {"Hf": 19.17, "La": 17.0, "O": 63.83}, "method": "One cell of this glass, which learned potentials quenched from the melt and DFT then relaxed. One cell's values scatter about the glass's. Springs kept the hot anions from pairing. So fast a quench leaves more disorder than a real glass has, and the composition may really crystallise or unmix. VASP then calculated the cells in r²SCAN+rVV10 at one k-point, without spin. A cell counts as relaxed if no force is over 0.15 eV/Å. A learned potential proposes how the ions follow a strain or a field, and directions in which it slides are pinned. That can leave one cell's modulus a fifth too high. The moduli are Voigt's averages, an upper bound. Neighbours are counted within 1.32 times the cation's usual distance to its three nearest anions, and their means are over the cations. The mean bond length averages each kind of bond's median. The formation energy is from the elements' crystals and molecules, whose runs had their own cutoff and k-meshes, with no correction. The electrons' responses are plain r²SCAN's. The spectrum is of independent electrons on a finer mesh, with the empty bands raised by HSE06's shift. Tauc's line is fitted where α is 30,000 to 200,000 per cm, and no gap is given where it ends well below the cells' lowest transitions. The index is at 633 nm, from ε∞ in a finite field, with that spectrum's dispersion.", "check_against_measurements": {"summary": "Against measurements on dense films and bulk glasses of oxides and oxynitrides, this method's mean error, and its root-mean-square error in a change, were: density 1% low and 5% (45 cases); Young's modulus 18% low and 21% (29 cases); index 1% high and 3% (34 cases); dielectric constant κ 3% low and 37% (76 cases); Tauc gap 13% low and 23% (31 cases, and 1 with no value). Over amorphous materials of all sorts, they were 1% high and 2% for 50 bond lengths, and 1% high and 13% for 53 coordination numbers. No formation energy or thermal conductivity was compared.", "properties": {"density": {"bar": "met", "least_change_taken_as_resolved": "12%"}, "Young's modulus": {"bar": "missed, with an error in a change of 21% (23% among films), against a bar of 11% and 64% for predicting no change", "least_change_taken_as_resolved": "26%"}, "refractive index": {"bar": "missed, with an error in a change of 4.1% among films, against a bar of 3.5% and 19% for predicting no change", "least_change_taken_as_resolved": "7%"}, "dielectric constant κ": {"bar": "missed, with an error in a change of 37% (45% among films), against a bar of 15% and 90% for predicting no change", "least_change_taken_as_resolved": "57%"}, "Tauc gap": {"bar": "missed, with an error in a change of 23%, against a bar of 9% and 39% for predicting no change", "least_change_taken_as_resolved": "26%"}, "mean bond length": {"bar": "missed, with an error in a change of 2.7% among films, against a bar of 2% and 22% for predicting no change", "least_change_taken_as_resolved": "4%"}, "mean coordination number": {"bar": "missed, with an error in a change of 13% (15% among films), against a bar of 10% and 69% for predicting no change", "least_change_taken_as_resolved": "17%"}}}, "known_limit": "In the comparison with measurements, five of nine films with much La or Zr had a calculated κ of 1.6 to 1.8 times the measured one, though two of LaLuO₃ had a third too little. So a rise in κ that comes from adding either may not be real.", "atoms_in_the_cell": {"Hf": 19, "La": 18, "O": 65}, "density_g_per_cm3": 7.742, "youngs_modulus_gpa": 108.965, "mean_coordination": 6.486, "mean_bond_length_angstrom": 2.303, "formation_energy_ev_per_atom": -3.767, "static_dielectric_constant": 21.102, "refractive_index": 2.064, "tauc_gap_ev": 5.355, "bulk_modulus_gpa": 105.268, "shear_modulus_gpa": 41.042, "electronic_dielectric_constant": 4.138, "hse06_gap_between_levels_at_gamma_ev": 4.934, "failures": [], "structure_from_the_learned_potential": {"cubic_cell_side_angstrom": 11.443, "positions_angstrom": {"Hf": [[1.252, 2.484, 5.246], [3.9, 8.474, 5.218], [1.649, 7.995, 8.449], [1.457, 8.333, 2.742], [1.041, 2.452, 1.951], [3.098, 2.774, 9.309], [0.369, 4.155, 8.406], [4.356, 1.545, 0.51], [11.064, 1.24, 7.804], [8.751, 6.291, 8.597], [7.108, 10.887, 0.152], [6.092, 1.245, 8.475], [5.906, 5.165, 8.483], [3.201, 5.601, 6.643], [2.366, 5.216, 3.295], [6.535, 8.379, 3.214], [7.346, 1.812, 2.984], [4.439, 9.159, 1.014], [6.158, 4.661, 2.702]], "La": [[1.614, 10.392, 10.992], [3.501, 11.353, 3.472], [11.203, 6.836, 11.047], [9.648, 9.079, 2.024], [7.151, 7.103, 0.033], [10.138, 1.411, 11.162], [7.025, 3.373, 11.22], [4.892, 2.869, 5.474], [2.724, 11.418, 7.202], [10.558, 11.149, 4.718], [5.032, 8.686, 8.884], [10.012, 4.931, 2.715], [11.15, 7.068, 5.605], [6.757, 10.793, 5.708], [3.422, 5.706, 11.359], [7.415, 6.447, 5.718], [9.865, 9.573, 8.654], [8.697, 3.1, 6.006]], "O": [[9.405, 6.878, 1.386], [6.839, 1.638, 6.657], [0.261, 8.747, 9.793], [11.105, 9.004, 3.803], [3.416, 7.638, 7.181], [4.34, 10.334, 5.968], [5.069, 6.418, 9.854], [7.908, 4.813, 7.363], [8.824, 1.302, 4.286], [10.774, 3.2, 1.176], [10.543, 5.513, 9.085], [2.611, 9.833, 1.75], [2.101, 4.234, 1.531], [7.598, 5.311, 10.0], [4.311, 3.305, 10.889], [7.045, 6.388, 3.337], [0.6, 6.471, 3.444], [3.784, 4.487, 8.328], [6.25, 1.049, 10.572], [5.748, 2.521, 1.736], [4.272, 1.646, 7.88], [4.334, 4.495, 3.436], [2.607, 4.068, 5.476], [8.138, 9.342, 4.12], [3.035, 1.458, 5.216], [2.278, 9.328, 4.385], [7.398, 9.362, 1.579], [2.696, 6.875, 2.004], [5.28, 5.253, 6.463], [3.443, 8.596, 10.908], [5.061, 11.141, 1.135], [8.097, 0.838, 1.358], [9.278, 7.495, 7.032], [9.107, 7.718, 10.004], [2.934, 1.558, 1.859], [6.043, 9.283, 10.857], [0.356, 8.714, 7.106], [6.792, 7.073, 8.061], [10.369, 2.709, 9.004], [9.489, 5.307, 4.927], [6.323, 10.712, 8.078], [9.591, 0.124, 6.993], [11.388, 0.046, 9.322], [1.77, 6.594, 9.912], [3.093, 6.62, 4.815], [0.658, 1.263, 3.649], [8.021, 3.693, 2.097], [3.116, 0.973, 10.374], [11.11, 3.125, 6.484], [0.457, 0.749, 0.781], [4.765, 9.319, 3.33], [6.346, 3.219, 8.948], [1.525, 3.845, 9.964], [0.792, 3.754, 3.666], [2.672, 9.704, 8.721], [5.455, 7.563, 1.572], [5.982, 5.126, 0.791], [5.876, 0.83, 4.056], [0.67, 0.568, 6.155], [1.22, 5.817, 7.272], [1.596, 2.269, 7.89], [5.931, 8.205, 5.26], [8.846, 10.737, 10.642], [6.875, 3.486, 4.361], [0.301, 8.653, 1.102]]}}, "structure_relaxed_by_dft": {"cubic_cell_side_angstrom": 11.413, "positions_angstrom": {"Hf": [[1.248, 2.477, 5.234], [3.902, 8.468, 5.201], [1.629, 7.963, 8.412], [1.459, 8.338, 2.732], [1.037, 2.442, 1.942], [3.089, 2.765, 9.286], [0.377, 4.148, 8.382], [4.35, 1.546, 0.504], [11.022, 1.238, 7.798], [8.73, 6.265, 8.578], [7.081, 10.857, 0.15], [6.083, 1.227, 8.455], [5.883, 5.143, 8.461], [3.196, 5.596, 6.618], [2.351, 5.207, 3.287], [6.527, 8.348, 3.209], [7.323, 1.806, 2.977], [4.429, 9.133, 1.016], [6.131, 4.643, 2.693]], "La": [[1.604, 10.357, 10.958], [3.511, 11.341, 3.458], [11.175, 6.812, 11.024], [9.627, 9.095, 1.982], [7.138, 7.082, 0.032], [10.103, 1.411, 11.142], [7.013, 3.358, 11.196], [4.884, 2.859, 5.484], [2.693, 11.366, 7.188], [10.536, 11.098, 4.72], [5.023, 8.665, 8.845], [9.975, 4.922, 2.691], [11.126, 7.048, 5.576], [6.796, 10.77, 5.692], [3.419, 5.7, 11.337], [7.4, 6.42, 5.706], [9.809, 9.551, 8.628], [8.684, 3.08, 5.995]], "O": [[9.379, 6.873, 1.365], [6.833, 1.638, 6.644], [0.243, 8.701, 9.744], [11.078, 8.985, 3.773], [3.422, 7.615, 7.166], [4.351, 10.292, 5.997], [5.062, 6.406, 9.829], [7.883, 4.78, 7.348], [8.787, 1.266, 4.276], [10.751, 3.209, 1.154], [10.507, 5.481, 9.079], [2.6, 9.831, 1.743], [2.101, 4.232, 1.52], [7.574, 5.283, 9.966], [4.315, 3.3, 10.854], [7.045, 6.367, 3.314], [0.584, 6.46, 3.41], [3.779, 4.465, 8.296], [6.223, 1.045, 10.545], [5.719, 2.53, 1.754], [4.259, 1.618, 7.855], [4.314, 4.493, 3.442], [2.582, 4.062, 5.472], [8.134, 9.344, 4.112], [3.024, 1.459, 5.202], [2.274, 9.332, 4.381], [7.368, 9.35, 1.58], [2.697, 6.876, 2.008], [5.267, 5.235, 6.428], [3.418, 8.561, 10.888], [5.058, 11.122, 1.149], [8.067, 0.857, 1.331], [9.255, 7.471, 7.01], [9.065, 7.694, 9.973], [2.922, 1.568, 1.849], [6.014, 9.255, 10.838], [0.366, 8.724, 7.054], [6.769, 7.049, 8.035], [10.318, 2.7, 8.994], [9.473, 5.28, 4.91], [6.38, 10.664, 8.078], [9.54, 0.134, 6.978], [11.359, 0.034, 9.299], [1.763, 6.561, 9.877], [3.051, 6.623, 4.805], [0.648, 1.251, 3.638], [8.001, 3.677, 2.084], [3.103, 0.967, 10.354], [11.082, 3.119, 6.477], [0.443, 0.737, 0.796], [4.743, 9.274, 3.317], [6.332, 3.195, 8.906], [1.527, 3.838, 9.949], [0.794, 3.745, 3.644], [2.669, 9.665, 8.698], [5.439, 7.532, 1.578], [5.956, 5.11, 0.787], [5.855, 0.817, 4.041], [0.659, 0.572, 6.152], [1.212, 5.819, 7.264], [1.575, 2.264, 7.883], [5.932, 8.188, 5.236], [8.835, 10.683, 10.641], [6.865, 3.475, 4.344], [0.312, 8.65, 1.08]]}}, "run_times": ["melt and quench on the learned potential PET-MAD-S 1.6 (with VASP's single points, to correct its pressure), 6 runs (97 to 102 atoms): 4,872 to 18,963 s each on 4 vCPUs (AMD EPYC, Intel Xeon).", "r²SCAN+rVV10 relaxation in VASP, 6 runs (97 to 102 atoms): 567 to 8,546 s each on 16 vCPUs (AMD EPYC, Intel Xeon).", "r²SCAN response to a field in VASP, 4 runs (97 to 102 atoms): 1,999 to 4,645 s each on 16 vCPUs (AMD EPYC, Intel Xeon).", "r²SCAN+rVV10 force constants in VASP, 4 runs (97 to 102 atoms): 1,140 to 1,672 s each on 16 vCPUs (AMD EPYC, Intel Xeon).", "r²SCAN+rVV10 elastic constants in VASP, 6 runs (97 to 102 atoms): 1,940 to 6,897 s each on 16 vCPUs (AMD EPYC).", "HSE06 levels in VASP, 4 runs (97 to 102 atoms): 397 to 710 s each on 16 vCPUs (AMD EPYC, Intel Xeon).", "r²SCAN optical spectrum in VASP, 4 runs (97 to 102 atoms): 980 to 1,340 s each on 16 vCPUs (AMD EPYC, Intel Xeon)."]}